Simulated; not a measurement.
{"formula": "Rb2PtAs2", "space_group": "Cmcm", "property": "electric field gradients and quadrupole couplings", "method": {"name": "r²SCAN+rVV10", "program": "dft", "known_error": "In our tests on 74 crystals, 83 quadrupole couplings of various elements lay typically 10% from the measured ones, and within 25% four times in five, though small ones can be far off."}, "notes": ["The gradients are for atoms at rest. Vzz is the tensor's principal value of largest size. A coupling is the size of eQVzz/h, for the isotope's tabulated quadrupole moment Q (Stone, IAEA, INDC(NDS)-0833, 2021). A site's number counts its element's sites in the structure's order.", "Spin–orbit coupling is left out, which can move the gradients at and beside Pt. In our tests it moved some heavy elements' by next to nothing, and Bi's in Bi₂Se₃ by over half."], "caution": "Some of these results are doubtful; see the notes after them.", "values": {"sites": {"Rb1": {"Vzz_1e21_V_per_m2": 5.57, "asymmetry": 0.96, "isotope": "87Rb", "quadrupole_coupling_size_MHz": 18.0, "highest_NQR_line_MHz": 10.3}, "Rb2": {"Vzz_1e21_V_per_m2": 4.1, "asymmetry": 0.64, "isotope": "87Rb", "quadrupole_coupling_size_MHz": 13.2, "highest_NQR_line_MHz": 7.06}, "Pt": {"Vzz_1e21_V_per_m2": null}, "As": {"Vzz_1e21_V_per_m2": 14.0, "asymmetry": 0.16, "Vzz_axis": "at 16° to its shortest bond (to As)", "isotope": "75As", "quadrupole_coupling_size_MHz": 105, "highest_NQR_line_MHz": 52.9}}}, "structure": {"cell": {"a": 6.592, "b": 14.595, "c": 6.214}, "sites": [["Rb", "4c", 0, 0.2048, 0.25], ["Rb", "4c", 0, 0.5848, 0.25], ["Pt", "4a", 0, 0, 0], ["As", "8g", 0.1837, 0.8937, 0.25]], "relaxed_in": "r²SCAN+rVV10", "starting_structure": "a calculated one from the Materials Project"}, "ground_state": {"method": "r²SCAN+rVV10", "program": "dft", "energy_above_hull_meV_per_atom": 0, "magnetic_order": "none"}, "notes_on_the_results": {"notes": ["In 10²¹ V/m², Vzz comes out as +11.5 (asymmetry 0.24) at Pt. That isn't given as a value, since it's what is left of large parts that cancel, on which our codes have disagreed.", "By Löwdin's projections, As's p orbital along the axis of Vzz holds 1.08 electrons, and the two across it 1.40 each on average. These counts move charge from anions to cations, so they compare only between sites with like neighbours, and to about 0.03 electron. In our tests such counts followed large changes of a gradient, but not always those of about 10%.", "Where the asymmetry is near 1, Vzz's sign and axis say little.", "The remaining notes are on the crystal's structure and ground state.", "An estimate puts this formula's other structure higher. It rests on a stored DFT result in the DFT code's r²SCAN, shifted by a fit to the scale of the DFT code's r²SCAN+rVV10. Only the shift depends on a structure that a learned potential relaxed.", "At its size, the gap in r²SCAN+rVV10 is typically 20 to 40% too narrow, by our tests, and can be under half the real one."]}, "run_times": {"this_property": ["r²SCAN+rVV10 single point with electric field gradients (10 atoms, 128 k-points): 21 s on 4 vCPUs (AMD EPYC).", "r²SCAN+rVV10 single point (10 atoms, 128 k-points): 27 s on 4 vCPUs (AMD EPYC).", "Together these used 3.2 vCPU-minutes."]}}